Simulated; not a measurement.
{"formula": "CaAl2", "space_group": "Fd-3m", "property": "the elastic constants, and the bulk, shear and Young's moduli", "method": {"name": "small strains, starting from the crystal as relaxed in revTPSS", "program": "VASP 6.6.1", "run_in": "revTPSS", "as_run": ["VASP strained the relaxed crystal, in revTPSS."], "in_general": "The cell is strained slightly along each independent direction, its atoms are relaxed, and the elastic constants are read from the stresses, in the ground state's own method and magnetic order. The moduli are Hill's means for a dense polycrystal at 0 K. They say how a perfect crystal gives at first, and nothing of when it yields or breaks. Our DFT code, VASP or ABINIT gives the forces and stresses, and our own scripts fit the constants to them. Outside our DFT code they also relax the atoms, and they correct VASP's stress for its cutoff."}, "notes": ["VASP strained the relaxed crystal, in revTPSS."], "values": {"bulk_modulus_in_GPa": 60, "shear_modulus_in_GPa": 45, "Young's_modulus_in_GPa": 108}, "structure": {"origin_choice": 2, "cell": {"a": 7.955}, "sites": [["Ca", "8a", 0.125, 0.125, 0.125], ["Al", "16d", 0.5, 0.5, 0.5]], "relaxed_in": "revTPSS", "starting_structure": "a measured one from the Crystallography Open Database"}, "notes_on_the_results": {"notes": ["Elastic constants in GPa (atoms relaxed under strains of about 2%): C₁₁ = 122, C₁₂ = 29.4, C₄₄ = 44.3.", "A polycrystal, by Hill's mean: bulk modulus 60.2 GPa, shear modulus 45.0 GPa, Young's modulus 108 GPa, Poisson's ratio 0.20."]}, "run_times": {"this_calculation": ["The learned potential PET-OMat, finite-difference Hessian to precondition DFT's relaxation, 2 runs (6 atoms): 10 to 13 s each on 4 vCPUs.", "VASP, revTPSS relaxation in a fixed cell for the elastic constants, 2 runs (6 atoms, 12×12×12 k-mesh, 2 steps): 4.2 to 4.4 min each on 16 vCPUs (AMD EPYC).", "Together these used 2.3 vCPU-hours."]}}